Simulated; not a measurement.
{"formula": "TaB", "space_group": "Cmcm", "property": "lattice thermal conductivity", "of": {"temperature_K": 300}, "method": {"name": "the phonons' Boltzmann equation with three-phonon, four-phonon and isotope scattering but none by electrons, and wave-like tunnelling between branches, on forces from r²SCAN", "program": "The DFT code, phono3py 4.13 and FourPhonon 1.3, with our own scripts for the force constants", "known_error": "In our test on six metals, against the lattice's part in published calculations that have the electrons' scattering, three came within 15% and three were about 2 to 4 times too high, and four carbides and nitrides that we checked for their high values were 4 to 9 times too high."}, "notes": ["The conductivity is a mean over directions, for the perfect lattice as it is at 0 K, whether or not that survives to this temperature.", "The force constants were fitted to the forces in 128 randomly displaced supercells, without the long-range forces of Born charges, which need a gap.", "In r²SCAN the crystal has no gap, or one of under 0.1 eV. Heat that electrons carry, which is most of a good metal's, is left out, and so is their scattering of phonons. In our test, InAs, InSb and black phosphorus, whose calculated gaps are under 0.1 eV, came within 13% of their measured conductivities. Cu, TiC and θ-TaN came within 15% of the lattice's part in published calculations that have that scattering, but W was 4 times as high. Al was about 2 to 3.5 times as high as published even without it.", "The strongest bonds set the cubic forces' share, which says little of a loosely held atom.", "The carriers' medians are weighted by the heat that each mode carries, and that of the free path needn't be the product of the other two. These medians follow whichever modes still carry the heat, so more scattering can raise them.", "Branches are counted from the lowest at each wavevector.", "The phonons' mesh has 4,046 wavevectors, and a listed mode's share of the heat is that of all its equivalent wavevectors together. The modes nearest Γ also stand for the longer waves that the mesh misses, so their shares, and those of the lowest frequencies, depend on the mesh. The four-phonon rates are sampled at random, so the lifetime and share of a mode that is scattered mostly that way can be far off.", "The grains' walls are taken to scatter every phonon.", "The heat capacity and the diffusivity too are the vibrations' alone.", "The supercells' electrons are smeared by 0.2 eV, which weakens any anomaly that comes from the Fermi surface.", "Wavevectors q are in the reciprocal axes of the conventional cell.", "The values leave out spin–orbit coupling."], "caution": "Some of these results are doubtful; see the notes after them.", "values": {"conductivity_W_per_m_K": 150, "conductivity_by_axis_W_per_m_K": {"a": 150, "b": 120, "c": 190}, "isotopically_pure_conductivity_W_per_m_K": 160, "conductivity_in_100_nm_grains_W_per_m_K": 44, "lattice_thermal_diffusivity_mm2_per_s": 56, "isochoric_heat_capacity_MJ_per_m3_K": 2.75, "heat_carriers": {"median_free_path_nm": 280, "median_speed_km_per_s": 2.2, "median_lifetime_ps": 95, "percent_of_heat_capacity_that_carries_half_the_heat": 9.5}, "frequency_below_which_heat_is_carried_cm-1": {"50%": 153, "90%": 196}, "percent_of_heat_by_frequency_cm-1": {"0 to 50": 4, "50 to 75": 5, "75 to 100": 8, "100 to 125": 12, "125 to 150": 17, "150 to 175": 25, "175 to 200": 22, "200 to 225": 7, "over 225": 1}, "percent_of_heat_by_branch": {"1": 21, "2": 20, "3": 28, "4": 11, "5": 15, "6": 5, "7 to 12": 1}, "modes_that_carry_the_most_heat": [{"branch": 3, "at": "q = (0, 1/7, 0)", "equivalent_wavevectors": 2, "frequency_cm-1": 35, "speed_km_per_s": 6.3, "lifetime_ps": 280, "percent_of_heat": 0.7}, {"branch": 3, "at": "q = (0, 0, 1/17)", "equivalent_wavevectors": 2, "frequency_cm-1": 39, "speed_km_per_s": 6.1, "lifetime_ps": 200, "percent_of_heat": 0.5}, {"branch": 3, "at": "q = (1/17, 0, 0)", "equivalent_wavevectors": 2, "frequency_cm-1": 37, "speed_km_per_s": 6.0, "lifetime_ps": 210, "percent_of_heat": 0.5}, {"branch": 3, "at": "q = (1/17, 1/7, 1/17)", "equivalent_wavevectors": 8, "frequency_cm-1": 67, "speed_km_per_s": 6.2, "lifetime_ps": 54, "percent_of_heat": 0.4}, {"branch": 3, "at": "q = (1/17, 1/7, 0)", "equivalent_wavevectors": 4, "frequency_cm-1": 53, "speed_km_per_s": 6.3, "lifetime_ps": 94, "percent_of_heat": 0.4}, {"branch": 3, "at": "q = (2/17, 1/7, 1/17)", "equivalent_wavevectors": 8, "frequency_cm-1": 92, "speed_km_per_s": 5.7, "lifetime_ps": 58, "percent_of_heat": 0.3}, {"branch": 3, "at": "q = (1/17, 1/7, 2/17)", "equivalent_wavevectors": 8, "frequency_cm-1": 93, "speed_km_per_s": 5.7, "lifetime_ps": 57, "percent_of_heat": 0.3}, {"branch": 3, "at": "q = (1/17, 2/7, 1/17)", "equivalent_wavevectors": 8, "frequency_cm-1": 88, "speed_km_per_s": 5.8, "lifetime_ps": 53, "percent_of_heat": 0.3}], "heat_capacity_weighted_anharmonic_linewidth_percent_of_frequency": 0.2, "cubic_forces_at_classical_thermal_displacements_percent_of_harmonic": 9, "four_phonon_percent_of_heat_carrying_phonons_scattering": 18, "tunnelling_percent_of_conductivity": 0}, "structure": {"cell": {"a": 3.279, "b": 8.683, "c": 3.155}, "sites": [["Ta", "4c", 0, 0.1455, 0.25], ["B", "4c", 0, 0.44, 0.25]], "relaxed_in": "r²SCAN", "starting_structure": "a measured one from the Crystallography Open Database"}, "ground_state": {"method": "r²SCAN", "program": "dft", "energy_above_hull_meV_per_atom": 0, "magnetic_order": "none"}, "notes_on_the_results": {"notes": ["Its phonons live so long that scattering by electrons, which is left out, may well dominate. So the conductivity may be several times too high, and fall too fast with temperature.", "The conductivity would be 38% higher without four-phonon scattering, and 18% lower in the relaxation-time approximation. The rise without four-phonon scattering is more than those collisions' share suggests, partly since it rests on modes with little other scattering, which are sampled coarsely.", "Our own correction for the longest sound waves, which phono3py's mesh samples poorly, gives 2% of the conductivity.", "A separate calculation of its harmonic spectrum, by frozen waves, found no imaginary mode at its own wavevectors."]}, "run_times": {"this_property": ["Drawing of randomly displaced supercells: 1 s on 4 vCPUs (Intel Xeon).", "r²SCAN single point, 116 runs: from 5 s (24 atoms, 72 k-points) to 43 s (32 atoms, 144 k-points) on 16 vCPUs, summing to 26 min.", "r²SCAN single point, 16 runs (16 atoms): from 9 s to 11 s (both of those: 96 k-points) on 4 vCPUs (AMD EPYC), summing to 2.7 min.", "phono3py and FourPhonon, phonon Boltzmann transport with three-phonon scattering and randomly sampled four-phonon processes, after a fit of force constants to given forces (4 atoms, 4,046 three-phonon q-points): 7.4 min on 16 vCPUs (Intel Xeon).", "Together these used 9.2 vCPU-hours."]}}